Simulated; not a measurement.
{"material": "amorphous SiO₂/largely crystalline HfO₂ with an oxide layer of 75% Tc and 25% Zr", "family": "dipole layers between amorphous silica and largely crystalline hafnia", "design": {"dopant": "Tc", "codopant": "Zr", "share": 25}, "added_cations_1e14_per_cm2": {"Tc": 5.44, "Zr": 1.81}, "method": "Learned potentials made this structure. NEP89 quenched the two films, and PET-MAD relaxed them, and then, with every mass set to 25 u, melted the middle of the stack at 5000 K, held it at 3200 K for 4.5 ps, cooled it to 1400 K in 9 ps and then to 100 K, and relaxed it. r²SCAN at 500 eV (PAW, Γ point, dipole correction) then relaxed it for up to 12 steps, towards 0.12 eV/Å. Atoms tagged 0 stayed where the potentials put them, and those tagged 2 moved as one body. The undoped stacks' and crystalline oxides' values were calculated beforehand in the DFT code, with the same PAW files. A threshold shift is the vacuum step of a blank, which is the same stack with a layer of HfO₂, less this stack's. In trials with Tc alone, no chain of bonds joined the silica to the hafnia in 8 of 11 cells. The shift of such a cell is that of two separate faces with the oxide between them, and not of a bonded gate stack.", "check_against_measurements": "This method missed its check: for six elements, differences between mean shifts were 0.32 V off, where 0.25 was allowed and predicting no change gives 0.44. That supports a large change's direction, and not its size. The other quantities are unchecked. No measured shift was compared for Tc. No measured shift was compared for Zr.", "limits": "There is no silicon channel, gate metal or fixed charge, and the layer was put at the interface by hand. The potentials have no explicit long-range electrostatics. PET-MAD's energies favour large dipoles more than r²SCAN's do, so it probably exaggerates differences between layers. The slab's free faces can set its gap. The melt's height is fixed by an assumed volume for each oxide, which the added thickness mostly repeats.", "note": "This is one small glass. Its step scatters from glass to glass by 0.6 to 1.2 V, depending on the layer, so only the mean of many is a prediction. A state's shares are as the DFT code divides it among the atoms, and another division would give other shares.", "zero_of_the_shifts": "The blank only adds HfO₂ to HfO₂, which should shift nothing, yet its vacuum step lies 0.26 ± 0.05 V from that of the stack with no layer, for an unknown cause. So the zero of these shifts is unsure by about that much, and those from the blank were mostly more negative than the measured ones. This layer's mean shift is negative from the blank and positive from the stack with no layer, so the calculation doesn't show which way it moves a threshold.", "r2SCAN": {"vacuum_step_hafnia_less_silica_eV": -0.69, "slab_gap_eV": 0.746, "highest_filled_state_shares": {"O": 0.94, "Si": 0.0, "Hf": 0.06, "Tc": 0.0, "Zr": 0.0}, "lowest_empty_state_shares": {"O": 0.45, "Si": 0.01, "Hf": 0.02, "Tc": 0.53, "Zr": 0.0}, "threshold_shift_V": -0.401, "largest_force_left_eV_per_angstrom": 0.454, "dopants": {"Tc": {"effective_coordination_number": 4.09, "oxygen_bond_angstrom": 1.732, "share_of_its_oxygens_on_Si": 0.19, "share_of_its_oxygens_on_Hf": 0.23}, "Zr": {"effective_coordination_number": 5.21, "oxygen_bond_angstrom": 2.071, "share_of_its_oxygens_on_Si": 0.25, "share_of_its_oxygens_on_Hf": 0.5}}, "Si_O_Si_bridges": 44, "oxygens_on_one_Si": 8, "O_O_bonds": 0}, "structure_from_the_learned_potentials": {"cell_angstrom": [10.5, 10.5, 32.0], "elements": "O O O Si O O Si Si O O O O O O Si O O Si Si O O O Si O O Si Si Si Si O O O Si Si O O O O O O O O O Si O Si O O O O O O Si Si Si O Si O Si O Si O O Si O Si Si O O O O O O O Hf Hf O O O Hf O O O Hf O Hf Hf O O O O Hf O Hf O O Hf O Hf O Hf O O Hf O Hf O O O O O O Hf O O O O Hf Hf Hf O O O O O Hf O Hf O O O Hf Hf Hf O O Hf O Hf O O O O O O Tc O O O O O O Tc O O O O O Tc O O O O O Tc O O Tc Zr Tc Zr O O O O O O", "tags": "010101000100110001111001111100000010100001110011001100111000000011110011212111122111122221111111211112222122122221112211222111121211211221221121111111111111111111111111111111111", "positions_angstrom": [[1.491, 1.993, 8.981], [2.41, 4.053, 10.557], [9.067, 2.102, 5.475], [4.929, 9.05, 11.969], [9.126, 8.83, 7.633], [3.215, 5.565, 12.705], [10.117, 4.784, 8.357], [3.852, 3.66, 6.644], [1.049, 8.034, 7.7], [4.658, 8.54, 10.473], [8.272, 7.332, 5.633], [5.706, 0.946, 8.202], [7.424, 2.364, 9.615], [0.27, 10.171, 9.075], [5.2, 6.271, 7.259], [8.322, 10.027, 5.438], [3.523, 3.583, 8.204], [0.604, 1.0, 9.911], [7.164, 2.393, 12.582], [3.242, 2.356, 12.909], [9.16, 9.491, 11.944], [2.605, 4.09, 5.732], [10.39, 8.672, 8.636], [1.299, 0.574, 11.298], [0.861, 5.87, 11.544], [8.753, 3.037, 10.315], [7.667, 9.97, 11.654], [1.973, 4.764, 11.942], [1.323, 4.971, 6.106], [8.034, 4.657, 5.829], [4.728, 7.453, 6.253], [4.507, 6.543, 8.706], [7.152, 0.854, 8.953], [3.943, 8.838, 6.549], [2.4, 7.345, 10.021], [4.949, 4.838, 6.554], [9.598, 4.395, 9.863], [9.481, 3.463, 7.653], [6.614, 1.457, 5.756], [8.233, 0.871, 7.734], [0.058, 4.29, 5.367], [7.333, 10.209, 10.061], [2.127, 9.359, 19.848], [3.764, 7.834, 9.341], [1.112, 4.947, 7.735], [1.286, 8.006, 6.087], [9.771, 1.792, 10.352], [3.826, 1.921, 10.317], [4.82, 10.1, 6.122], [6.773, 6.34, 7.52], [8.18, 3.388, 11.813], [10.304, 7.707, 9.935], [9.26, 3.594, 6.036], [5.319, 1.043, 6.612], [2.807, 2.888, 9.486], [4.161, 8.076, 13.022], [4.271, 1.686, 11.859], [9.29, 6.03, 7.718], [9.034, 8.709, 6.008], [0.013, 8.662, 5.359], [8.076, 6.075, 6.636], [2.578, 8.879, 5.699], [1.52, 6.485, 5.61], [8.101, 0.973, 6.112], [6.532, 8.96, 12.219], [3.548, 6.77, 13.733], [1.058, 7.338, 10.917], [1.233, 8.355, 12.144], [3.565, 8.89, 8.128], [4.25, 2.17, 6.216], [4.486, 0.102, 12.133], [7.558, 0.861, 12.46], [6.902, 5.394, 25.935], [7.612, 3.966, 22.862], [4.19, 5.631, 26.034], [4.461, 10.076, 22.408], [5.569, 7.467, 18.61], [10.328, 7.411, 22.875], [9.956, 6.352, 15.04], [4.306, 1.728, 26.074], [8.214, 0.279, 26.076], [2.427, 6.695, 22.974], [4.752, 3.644, 22.396], [0.696, 0.1, 20.639], [4.817, 10.159, 18.446], [6.971, 7.321, 25.248], [1.408, 3.587, 24.465], [5.268, 7.344, 26.467], [10.487, 3.511, 26.054], [10.182, 0.345, 18.687], [2.033, 3.85, 22.569], [8.184, 3.606, 18.924], [4.923, 0.966, 15.873], [6.695, 7.0, 20.234], [8.237, 1.41, 23.794], [0.376, 5.824, 20.976], [9.564, 9.101, 25.87], [2.137, 7.129, 14.515], [3.767, 5.416, 22.017], [9.315, 0.426, 21.504], [6.308, 0.144, 20.024], [8.03, 8.079, 26.641], [8.317, 6.204, 24.103], [9.18, 5.131, 25.628], [5.697, 1.978, 24.641], [8.368, 2.204, 21.999], [2.72, 2.137, 24.992], [4.9, 5.418, 24.22], [4.493, 6.395, 14.995], [2.336, 5.043, 25.471], [2.984, 0.02, 26.234], [8.489, 9.034, 24.159], [6.392, 3.899, 24.486], [3.02, 4.239, 20.36], [3.358, 9.332, 23.928], [7.443, 9.035, 20.435], [10.263, 6.791, 26.114], [4.179, 8.958, 25.704], [8.931, 8.848, 22.018], [3.466, 2.484, 21.476], [4.637, 3.678, 26.549], [5.498, 0.038, 26.194], [8.025, 3.318, 25.533], [9.74, 3.564, 21.573], [4.867, 8.995, 20.771], [9.286, 5.543, 22.395], [7.398, 2.14, 20.183], [9.391, 1.823, 25.411], [1.23, 9.722, 22.355], [0.212, 0.373, 26.021], [8.127, 6.999, 21.662], [3.684, 8.292, 19.26], [6.834, 0.138, 24.568], [1.31, 7.69, 21.446], [5.839, 5.47, 17.081], [2.883, 7.371, 25.93], [1.693, 0.241, 24.501], [3.537, 2.155, 17.942], [1.299, 6.848, 24.722], [5.804, 8.792, 24.301], [0.358, 1.823, 23.932], [0.017, 5.088, 24.02], [0.841, 8.817, 24.837], [6.389, 0.198, 22.418], [1.235, 3.751, 12.963], [0.594, 7.537, 15.343], [3.551, 7.56, 17.256], [2.954, 6.897, 20.437], [5.628, 2.554, 12.15], [3.14, 1.021, 22.808], [7.369, 0.43, 18.2], [7.258, 5.344, 14.84], [5.155, 6.988, 16.676], [6.211, 8.162, 16.129], [5.11, 3.718, 15.351], [10.227, 8.633, 20.529], [0.041, 9.069, 14.73], [7.534, 3.375, 17.003], [6.764, 3.873, 15.446], [10.1, 3.67, 18.894], [2.076, 0.382, 13.905], [1.537, 1.932, 20.584], [0.858, 7.607, 16.994], [4.67, 1.082, 20.709], [1.601, 2.088, 13.862], [10.436, 1.609, 13.57], [5.413, 6.303, 21.449], [3.938, 0.686, 17.216], [0.967, 3.956, 20.409], [8.932, 10.405, 17.558], [0.396, 10.02, 12.745], [1.76, 2.591, 15.447], [2.54, 10.359, 16.755], [8.904, 8.746, 17.285], [9.199, 0.705, 16.109], [7.596, 5.312, 19.544], [7.354, 2.706, 14.204]]}, "structure_after_r2SCAN": {"cell_angstrom": [10.5, 10.5, 32.0], "elements": "O O O Si O O Si Si O O O O O O Si O O Si Si O O O Si O O Si Si Si Si O O O Si Si O O O O O O O O O Si O Si O O O O O O Si Si Si O Si O Si O Si O O Si O Si Si O O O O O O O Hf Hf O O O Hf O O O Hf O Hf Hf O O O O Hf O Hf O O Hf O Hf O Hf O O Hf O Hf O O O O O O Hf O O O O Hf Hf Hf O O O O O Hf O Hf O O O Hf Hf Hf O O Hf O Hf O O O O O O Tc O O O O O O Tc O O O O O Tc O O O O O Tc O O Tc Zr Tc Zr O O O O O O", "tags": "010101000100110001111001111100000010100001110011001100111000000011110011212111122111122221111111211112222122122221112211222111121211211221221121111111111111111111111111111111111", "positions_angstrom": [[1.491, 1.993, 8.981], [2.358, 4.063, 10.517], [9.067, 2.102, 5.475], [4.919, 9.068, 11.955], [9.126, 8.83, 7.633], [3.217, 5.596, 12.584], [10.117, 4.784, 8.357], [3.852, 3.66, 6.644], [1.049, 8.034, 7.7], [4.652, 8.549, 10.461], [8.272, 7.332, 5.633], [5.706, 0.946, 8.202], [7.419, 2.364, 9.61], [0.278, 10.168, 9.081], [5.2, 6.271, 7.259], [8.322, 10.027, 5.438], [3.523, 3.583, 8.204], [0.601, 1.001, 9.912], [7.154, 2.394, 12.587], [3.212, 2.328, 12.935], [9.154, 9.506, 11.951], [2.605, 4.09, 5.732], [10.39, 8.672, 8.636], [1.292, 0.586, 11.307], [0.827, 5.898, 11.529], [8.746, 3.036, 10.314], [7.656, 9.966, 11.656], [1.949, 4.796, 11.892], [1.323, 4.971, 6.106], [8.034, 4.657, 5.829], [4.728, 7.453, 6.253], [4.507, 6.543, 8.706], [7.152, 0.854, 8.953], [3.943, 8.838, 6.549], [2.389, 7.348, 10.009], [4.949, 4.838, 6.554], [9.594, 4.391, 9.86], [9.481, 3.463, 7.653], [6.614, 1.457, 5.756], [8.233, 0.871, 7.734], [0.058, 4.29, 5.367], [7.338, 10.21, 10.059], [2.37, 9.621, 20.101], [3.761, 7.834, 9.338], [1.112, 4.947, 7.735], [1.286, 8.006, 6.087], [9.766, 1.792, 10.342], [3.82, 1.956, 10.333], [4.82, 10.1, 6.122], [6.773, 6.34, 7.52], [8.171, 3.377, 11.808], [10.285, 7.713, 9.931], [9.26, 3.594, 6.036], [5.319, 1.043, 6.612], [2.8, 2.892, 9.479], [4.101, 8.119, 12.988], [4.259, 1.704, 11.876], [9.29, 6.03, 7.718], [9.034, 8.709, 6.008], [0.013, 8.662, 5.359], [8.076, 6.075, 6.636], [2.578, 8.879, 5.699], [1.52, 6.485, 5.61], [8.101, 0.973, 6.112], [6.519, 8.951, 12.21], [3.519, 6.775, 13.646], [1.045, 7.359, 10.9], [1.23, 8.384, 12.118], [3.565, 8.89, 8.128], [4.25, 2.17, 6.216], [4.49, 0.119, 12.103], [7.524, 0.859, 12.453], [6.686, 5.59, 25.456], [7.532, 4.188, 22.437], [3.974, 5.827, 25.556], [4.143, 10.236, 21.81], [5.52, 7.601, 18.288], [10.285, 7.581, 22.458], [9.954, 6.225, 15.103], [4.09, 1.924, 25.596], [7.998, 0.475, 25.598], [2.359, 6.912, 22.526], [4.627, 3.781, 22.011], [0.684, 0.387, 20.305], [4.96, 10.322, 18.072], [6.755, 7.517, 24.77], [1.192, 3.783, 23.987], [5.052, 7.54, 25.989], [10.272, 3.707, 25.575], [10.322, 0.5, 18.286], [1.874, 4.069, 22.077], [8.311, 4.073, 18.839], [4.712, 0.847, 15.405], [6.631, 7.469, 20.034], [8.036, 1.559, 23.304], [0.286, 6.079, 20.521], [9.348, 9.297, 25.391], [2.079, 7.052, 14.436], [3.725, 5.609, 21.648], [9.238, 0.791, 20.913], [6.312, 0.518, 19.758], [7.814, 8.275, 26.163], [8.101, 6.4, 23.625], [8.964, 5.327, 25.15], [5.481, 2.174, 24.163], [8.303, 2.471, 21.59], [2.504, 2.333, 24.514], [4.684, 5.614, 23.741], [4.473, 6.356, 14.868], [2.12, 5.239, 24.993], [2.768, 0.216, 25.755], [8.273, 9.23, 23.681], [6.176, 4.095, 24.008], [3.008, 4.45, 19.903], [3.129, 9.586, 23.427], [7.478, 9.44, 20.086], [10.047, 6.987, 25.636], [3.963, 9.154, 25.225], [9.06, 9.235, 21.677], [3.308, 2.697, 21.024], [4.421, 3.874, 26.07], [5.282, 0.234, 25.716], [7.809, 3.514, 25.054], [9.431, 3.91, 20.707], [4.979, 9.018, 20.351], [9.103, 5.828, 21.907], [7.234, 2.457, 19.871], [9.175, 2.019, 24.933], [0.607, 10.054, 22.119], [-0.004, 0.569, 25.543], [8.103, 7.439, 21.347], [3.66, 8.51, 18.904], [6.618, 0.334, 24.09], [1.245, 7.815, 20.997], [5.841, 5.516, 16.895], [2.667, 7.567, 25.451], [1.477, 0.437, 24.022], [3.895, 2.398, 17.523], [1.084, 7.044, 24.244], [5.588, 8.988, 23.822], [0.088, 2.094, 23.414], [-0.212, 5.252, 23.51], [0.626, 9.013, 24.359], [6.077, 0.427, 21.956], [1.24, 3.804, 12.954], [0.578, 7.432, 15.344], [3.595, 7.823, 16.88], [2.882, 7.049, 19.91], [5.611, 2.573, 12.179], [2.741, 1.172, 22.196], [7.475, 0.699, 17.907], [7.239, 5.39, 14.657], [5.205, 7.056, 16.489], [6.338, 8.059, 15.788], [5.128, 3.736, 15.281], [10.283, 8.907, 20.069], [0.002, 8.93, 14.691], [7.557, 3.54, 16.914], [6.778, 3.956, 15.378], [10.16, 4.17, 18.285], [1.98, 0.399, 13.953], [1.383, 2.259, 20.033], [0.868, 7.569, 16.986], [4.44, 1.214, 20.233], [1.519, 2.118, 13.808], [10.374, 1.653, 13.441], [5.38, 6.476, 21.114], [3.974, 0.824, 16.928], [0.965, 4.289, 19.828], [8.967, 10.511, 17.294], [0.393, 10.025, 12.765], [1.638, 2.656, 15.38], [2.434, 10.582, 16.885], [8.854, 8.832, 17.208], [9.203, 0.613, 15.745], [7.661, 5.796, 19.302], [7.379, 2.722, 14.203]]}, "run_times": ["melt and quench of 2 cells with the learned potential PET-MAD, 64 runs (177 atoms): 2,389 to 5,946 s each on 4 vCPUs (AMD EPYC, Intel Xeon).", "r²SCAN relaxation, 128 runs (177 atoms): 175 to 1,146 s each on 16 vCPUs (AMD EPYC, Intel Xeon).", "HSE06 single point, 2 runs (177 atoms): 829 to 1,433 s each on 16 vCPUs (AMD EPYC, Intel Xeon)."]}